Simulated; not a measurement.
{"formula": "Y3Au4Al7", "space_group": "C2/m", "property": "relaxed structure and formation energy", "method": {"name": "r²SCAN", "program": "our DFT code", "known_error": "On alloys and other crystals with few anions or none in our tests, it missed measured formation enthalpies by 0.05 eV per atom and volumes by 1.5% on average. Its competing phases and elements may have used one too. Put on one zero, their energies agreed within 0.13 meV per atom in nine of ten, but about one magnetic run in fifty ended in another state."}, "notes": ["A learned potential took the relaxation's first steps, and DFT finished it. No distortion of lower symmetry was looked for, except any that an order of spins or orbitals brings, so the crystal may be unstable against one.", "The values with spin–orbit coupling rest on a further run, with no atom moved. All the others leave it out. In our tests on six compounds, our DFT code and VASP differed by 0.01 eV per atom on average in the coupling's effect on the formation energy.", "The hull is built from a list of measured and predicted phases of these elements, in the same method. Most of those were relaxed by a learned potential and then loosely by DFT, which in a few left the potential's cell as it was.", "In our tests the cohesive energies of 22 transition metals missed by 0.4 eV per atom on average, and a compound carries its elements' errors in proportion.", "The states at the Fermi level are averaged over about 0.1 eV.", "A label such as Y1 counts that element's sites, in the structure's order.", "The formation energy is relative to hcp Y (ferromagnetic in r²SCAN, unlike the real metal; the moments lower that metal by about 40 meV per Y atom), fcc Au and fcc Al.", "Our list of phases has no other structure of this formula, so none was compared."], "structure": {"cell": {"a": 15.971, "b": 4.275, "c": 9.713, "beta": 126.58}, "sites": [["Y", "2a", 0, 0, 0], ["Y", "4i", 0.3113, 0, 0.3126], ["Au", "4i", 0.1257, 0, 0.8484], ["Au", "4i", 0.3448, 0, 0.7253], ["Al", "2c", 0, 0, 0.5], ["Al", "4i", 0.153, 0, 0.4243], ["Al", "4i", 0.3242, 0, 0.9689], ["Al", "4i", 0.4972, 0, 0.7051]], "relaxed_in": "r²SCAN", "before_relaxation": {"source": "a calculated one from the Alexandria database", "space_group": "C2/m", "cell": {"a": 16.047, "b": 4.326, "c": 9.737, "beta": 126.7}, "sites": [["Y", "2a", 0, 0, 0], ["Y", "4i", 0.3107, 0, 0.3122], ["Au", "4i", 0.1266, 0, 0.8502], ["Au", "4i", 0.3452, 0, 0.7241], ["Al", "2c", 0, 0, 0.5], ["Al", "4i", 0.1515, 0, 0.4244], ["Al", "4i", 0.3251, 0, 0.9679], ["Al", "4i", 0.4978, 0, 0.7034]]}}, "values": {"formation_energy_eV_per_atom": -0.75, "energy_above_hull_meV_per_atom": 0, "cohesive_energy_eV_per_atom": 4.41, "band_gap_eV": 0.0, "states_at_fermi_level_per_eV_per_atom": 0.28, "unenhanced_sommerfeld_coefficient_mJ_per_K2_per_mol_of_atoms": 0.65, "density_g_per_cm3": 7.75, "volume_Å3_per_atom": 19.02, "magnetic_order": "none", "formation_energy_with_spin_orbit_eV_per_atom": -0.78, "band_gap_with_spin_orbit_eV": 0.0, "states_at_fermi_level_with_spin_orbit_per_eV_per_atom": 0.28, "dimensions_of_bonding": 3, "is_polar": false, "nearest_neighbours_Å": {"Au–Al": 2.56, "Y–Al": 3.11, "Y–Au": 3.12}, "neighbours": {"Y1": "6 Au (2 at 3.12 and 4 at 3.15 Å) and 10 Al (2 at 3.31, 4 at 3.40 and 4 at 3.55 Å)", "Y2": "10 Al at 3.11 to 3.47 Å and 4 Au (2 at 3.13 and 2 at 3.15 Å)", "Au1": "6 Al at 2.58 to 2.72 Å and 3 Y (1 at 3.12 and 2 at 3.15 Å)", "Au2": "5 Al at 2.56 to 2.69 Å and 4 Y (2 at 3.13 and 2 at 3.15 Å)", "Al1": "2 Au at 2.72 Å, 6 Al at 2.94 Å and 4 Y at 3.23 Å [cuboctahedron]", "Al2": "3 Au (2 at 2.60 and 1 at 2.69 Å), 3 Al (2 at 2.88 and 1 at 2.94 Å) and 4 Y (2 at 3.11, 1 at 3.29 and 1 at 3.31 Å) [2 more Al at 3.30 Å]", "Al3": "4 Au (1 at 2.57, 2 at 2.58 and 1 at 2.65 Å), 1 Al at 2.72 Å and 5 Y (2 at 3.11, 2 at 3.40 and 1 at 3.47 Å)", "Al4": "3 Au (1 at 2.56 and 2 at 2.70 Å), 5 Al (1 at 2.72, 2 at 2.88 and 2 at 2.94 Å) and 4 Y (1 at 3.14, 1 at 3.16 and 2 at 3.55 Å)"}, "shortest_distances_of_other_pairs_Å": {"Au–Au": 3.88, "Y–Y": 3.99}, "lowest_mixture_of_other_formulas": [{"formula": "Y2Au3Al5", "space_group": "Ibam", "share_of_atoms": 0.714, "formation_energy_eV_per_atom": -0.733, "structure_is_from": "OQMD"}, {"formula": "YAuAl3", "space_group": "I4mm", "share_of_atoms": 0.179, "formation_energy_eV_per_atom": -0.65, "structure_is_by_analogy": true}, {"formula": "YAuAl", "space_group": "Pnma", "share_of_atoms": 0.107, "formation_energy_eV_per_atom": -0.885, "structure_is_from": "the Materials Project"}], "energy_above_that_mixture_meV_per_atom": -16}, "notes_on_the_results": {"notes": ["The relaxed crystal is itself among the listed phases, one from Alexandria.", "No lower state came from starting with parallel or opposed spins.", "Its electrons could fill whole bands, but these overlap the next by at least 1.72 eV."]}, "run_times": {"relaxation_and_ground_state": ["The learned potential PET-MAD, first guess at the structure, which DFT may not use (14 atoms): 15 s on 4 vCPUs (AMD EPYC).", "Our DFT code, r²SCAN single point, 4 runs (14 atoms): from 11 s (135 k-points, light settings) to 17 s (144 k-points, light settings) on 4 vCPUs, summing to 59 s.", "Our DFT code, r²SCAN single point, 11 runs: from 9 s (14 atoms, 160 k-points, light settings) to 32 s (28 atoms, 72 k-points, spin-polarised, light settings) on 16 vCPUs (AMD EPYC), summing to 3.2 min.", "Our DFT code, r²SCAN relaxation, 2 runs (14 atoms): 18 s (135 k-points, 6 steps) and 26 s (375 k-points, 4 steps) on 16 vCPUs (AMD EPYC).", "Our DFT code, r²SCAN single point with band energies (14 atoms, 160 k-points, bands at 241 k-points): 19 s on 16 vCPUs (AMD EPYC).", "Our DFT code, r²SCAN single point with density of states (14 atoms, 81 k-points, 648-point k-mesh for the density of states): 13 s on 16 vCPUs (AMD EPYC).", "Our DFT code, r²SCAN+SOC single point with density of states (14 atoms, 81 k-points, 648-point k-mesh for the density of states): 41 s on 16 vCPUs (AMD EPYC).", "Together these used 88 vCPU-minutes."]}}